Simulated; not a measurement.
{"material": "amorphous Cu₄₆Zr₄₆Al₈", "nominal_atomic_percent": {"Al": 8.0, "Cu": 46.0, "Zr": 46.0}, "how_its_cells_were_made": "The learned potential PET-MAD-S 1.6 cooled 6 melts of about 100 atoms (starting temperature 2000 to 2400 K) at 23 to 26 K/ps, with its pressure corrected to DFT's, to 45% of their starting temperature, and then to 300 K in a few ps. VASP, in r²SCAN at one k-point, without spin, then relaxed each glass's atoms and volume at 0 K. So fast a quench leaves more disorder than a real glass has, and the composition may really crystallise or unmix.", "cell": "Number 6 of 6. One cell's values scatter about the glass's.", "atoms_in_the_cell": {"Al": 8, "Cu": 46, "Zr": 46}, "structure": {"method": "A learned potential's quench, relaxed in r²SCAN by VASP.", "cubic_cell_side_angstrom": 12.004, "positions_angstrom": {"Al": [[7.97, 9.46, 11.03], [11.87, 4.72, 4.36], [4.56, 1.55, 2.36], [5.72, 7.9, 6.27], [2.93, 8.07, 5.77], [5.71, 5.73, 10.68], [1.39, 10.98, 10.55], [9.96, 1.79, 11.89]], "Cu": [[5.63, 10.46, 11.29], [8.67, 8.44, 8.85], [11.14, 11.29, 11.95], [0.26, 3.4, 9.07], [4.9, 4.02, 6.57], [0.55, 8.6, 3.53], [8.37, 3.8, 11.78], [6.43, 0.06, 6.2], [3.37, 9.49, 11.42], [8.57, 4.31, 3.38], [10.72, 9.41, 1.83], [9.76, 5.36, 0.97], [2.97, 8.12, 1.68], [10.56, 9.06, 7.18], [9.07, 2.12, 4.17], [8.25, 2.32, 1.74], [0.03, 10.03, 8.69], [1.49, 7.92, 11.34], [2.72, 9.83, 4.0], [1.33, 1.9, 7.41], [2.78, 3.81, 8.13], [3.72, 7.25, 10.43], [9.0, 11.89, 5.11], [9.24, 7.78, 0.83], [2.5, 0.1, 2.76], [1.99, 6.16, 7.02], [0.37, 11.11, 3.74], [9.56, 10.71, 8.77], [11.04, 6.09, 10.98], [3.9, 4.01, 10.31], [4.53, 11.85, 4.53], [4.5, 2.3, 4.7], [3.96, 11.11, 9.47], [1.92, 11.58, 8.05], [4.06, 6.01, 5.37], [6.5, 3.03, 3.13], [8.01, 1.75, 10.26], [5.17, 1.4, 10.26], [7.6, 8.08, 4.45], [1.21, 9.82, 6.16], [9.05, 11.62, 10.93], [3.13, 2.84, 0.42], [11.05, 2.41, 7.19], [9.17, 7.33, 6.15], [0.11, 4.6, 7.02], [6.06, 9.97, 4.61]], "Zr": [[7.08, 5.81, 1.73], [8.78, 1.17, 7.46], [0.42, 3.84, 11.75], [5.07, 7.73, 3.39], [9.71, 6.71, 3.53], [12.0, 6.92, 1.32], [4.32, 10.36, 6.79], [6.97, 2.69, 5.85], [10.17, 9.65, 4.43], [6.74, 5.55, 4.95], [6.98, 0.32, 0.5], [6.75, 11.57, 9.08], [1.47, 5.69, 9.63], [8.37, 6.5, 10.76], [11.71, 1.75, 4.49], [5.79, 3.26, 0.27], [5.78, 8.63, 9.14], [4.49, 4.62, 3.0], [4.33, 1.38, 7.5], [1.28, 10.02, 1.29], [2.28, 1.81, 9.95], [9.57, 4.39, 6.06], [2.18, 0.49, 5.37], [6.99, 0.35, 3.53], [10.67, 6.59, 8.41], [4.67, 10.5, 2.15], [2.07, 6.31, 3.52], [11.96, 7.22, 5.76], [10.76, 3.27, 2.18], [10.96, 8.92, 10.86], [9.91, 0.05, 2.24], [2.32, 3.8, 5.56], [11.23, 0.79, 9.55], [3.63, 0.16, 0.06], [4.38, 6.08, 8.12], [2.3, 8.69, 8.65], [1.92, 3.19, 2.7], [3.22, 5.71, 0.45], [6.39, 3.38, 8.95], [5.66, 8.06, 0.33], [7.55, 6.0, 7.83], [9.6, 3.83, 9.35], [7.89, 9.83, 6.66], [7.78, 9.57, 2.17], [11.36, 11.64, 6.65], [0.68, 1.09, 1.01]]}}, "density": {"method": "The volume that VASP's r²SCAN gave after the learned potential's quench.", "known_error": "Against 31 measured amorphous metals it was 3% high on average, and its root-mean-square error in a change was 9%.", "g_per_cm3": 7.04}, "resistivity": {"method": "Calculated by the Kubo–Greenwood formula, in r²SCAN without spin, by our plane-wave PAW DFT code, at 500 eV on a shifted 3×3×3 mesh. The formula's delta function is broadened to a half-width of 0.1 eV at 1/e of its height. The conductivity is averaged over the axes. The structure is VASP's relaxed one, with no thermal motion, so the temperature enters only by the Fermi function. Spin–orbit coupling, localisation beyond the cell, and a real sample's impurities, voids and surfaces are left out.", "known_error": "It narrowly missed our bar on 93 measured amorphous metals with under 40% of Mn, Fe and Co. It was about 10% low on average, and the root-mean-square error of the logarithm was 26% (32% among films), against 53% for one constant. By a split made afterwards, the 71 that are based on transition metals give 21% against 28%, with 83% of clearly different pairs in the right order, where our bar is 85%. All ten that measure over 300 µΩ cm came out at 0.4 to 0.7 of that. Only one of the 93 held nitrogen, and none was a boride or phosphide of an early transition metal.", "at_300_k_microohm_cm": 170.0, "at_other_broadenings_microohm_cm": {"0.05 eV": 187.0, "0.2 eV": 165.0, "0.4 eV": 165.0}, "notes_on_the_results": {"cautions": ["Among the checked alloys that were calculated at 100 to 200 µΩ cm, one constant did as well as this method (22%), so a small difference from another such alloy may not be real."]}}, "density_of_states": {"method": "Our sums over the same levels, in r²SCAN without spin, by our plane-wave PAW DFT code, each broadened by exp(−x²/s²) with s = 0.15 eV, and counting both spins.", "known_error": "It wasn't checked against measurements. A measured Sommerfeld coefficient is larger than the bare one, by the electrons' coupling to vibrations and spins.", "at_the_fermi_level_per_ev_and_atom": 0.79}, "run_times": ["r²SCAN ground state and Kubo–Greenwood sums in our DFT code (100 atoms): 311 s on 16 vCPUs (AMD EPYC)."]}